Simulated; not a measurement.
{"formula": "BaCd2SbP", "space_group": "P3m1", "property": "plasma frequency and Fermi velocity", "method": {"name": "r²SCAN+rVV10", "program": "The DFT code and BoltzTraP2 26.3.1", "known_error": "In our tests on 28 metals, its plasma frequencies missed the measured ones by 13% in the median and were mostly too high, most of all in the magnets Fe and FeSn, at 1.7 and 2.6 times the measured."}, "caution": "Some of these results are doubtful; see the notes after them.", "values": {"plasma_frequency_eV": null, "rms_fermi_velocity_1e5_m_per_s": null, "resistivity_times_mean_free_path_1e-16_ohm_m2": null}, "structure": {"cell": {"a": 4.601, "c": 7.83}, "sites": [["Ba", "1a", 0, 0, 0], ["Cd", "1b", "1/3", "2/3", 0.3403], ["Cd", "1c", "2/3", "1/3", 0.5935], ["Sb", "1b", "1/3", "2/3", 0.7167], ["P", "1c", "2/3", "1/3", 0.2437]], "relaxed_in": "r²SCAN+rVV10", "starting_structure": "a calculated one from the Open Quantum Materials Database"}, "ground_state": {"method": "r²SCAN+rVV10", "program": "dft", "energy_above_hull_meV_per_atom": 35, "magnetic_order": "none"}, "notes_on_the_results": {"notes": ["BoltzTraP2 interpolated the bands from 1106 irreducible k-points. The sums over the Fermi surface are at 300 K, without spin–orbit coupling. The plasma frequency is Drude's, unscreened. All electrons are taken to have one mean free path λ, which isn't calculated. Correlations that make electrons heavier are left out. The figures below failed a check, so they are only a guide, and aren't given as values.", "The plasma frequency is 0.14 eV in the ab plane and 0.11 along c, with a root mean square of 0.13. The root-mean-square velocity is 2.67 × 10⁵ m/s. On their own k-mesh, these sums have 0.003 states per eV and atom at the Fermi level.", "The resistivity times λ is 7800 × 10⁻¹⁶ Ω m² in the ab plane and 11000 along c, with a harmonic mean of 8700. A product of over 999 isn't given as a value, since it is only rough, and the k-mesh's noise can make it far too low.", "With under 0.02 states per eV and atom at the Fermi level the sums are unsure, since the k-meshes may miss or misjudge such small pockets of carriers. The valence and conduction bands overlap by next to nothing, if at all, so the number of carriers depends strongly on the temperature.", "A plasma frequency under 0.2 eV may be mostly the k-mesh's noise.", "The remaining notes are on the crystal's structure and ground state.", "The ground state's bands, in r²SCAN+rVV10, touch or overlap only slightly, and that functional can close a real gap."]}, "run_times": {"this_property": ["r²SCAN+rVV10 single point with band energies (5 atoms, 375 k-points, bands at 72 k-points): 25 s on 4 vCPUs (Intel Xeon).", "r²SCAN+rVV10 single point with band energies, 6 runs (5 atoms, 375 k-points): from 7 s (bands at 184 k-points) to 22 s (bands at 1,106 k-points) on 16 vCPUs, summing to 78 s.", "BoltzTraP2, band interpolation and Boltzmann transport, 4 runs (5 atoms, 4 bands): from 2 s (184 irreducible k-points) to 8 s (1,106 irreducible k-points) on 4 vCPUs (Intel Xeon), summing to 16 s.", "Together these used 24 vCPU-minutes."]}}